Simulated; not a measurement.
{"formula": "Sr2Pd4AuAs3", "space_group": "P-4m2", "property": "optical response and colour of a metal", "method": {"name": "r²SCAN", "program": "dft", "known_error": "In our tests on 21 metals, its reflectance near 633 nm missed the measured one by 4 percentage points in the median, but by 19 to 28 in copper, TiN and AuAl₂, and in an earlier test by 38 in VN."}, "notes": ["The spectrum is that of independent particles, without local fields or spin–orbit coupling. The free electrons' damping isn't calculated, but taken as 0.1 eV. The transitions between bands are smeared by 0.1 eV, and their lifetimes, which would smooth peaks and dips, are left out.", "A reflectance is a flat surface's at normal incidence, and the colour is that of its mirror reflection in daylight. They and ε are means over polarisations. The film is free-standing and has that mean ε, and the sunlight is AM1.5G. The sphere is far smaller than the wavelength, and a value for a range is a mean over photon energy.", "The lowest plasmon is taken as the first energy at which ε₁ rises through zero with an ε₂ under 2, or under 5 if that zero is sharp. The strongest peak of energy loss can lie far higher. Over 8 eV ε₁ often grazes zero, so the plasmon can be many eV wide, and another zero could have counted. Its energy hasn't been tested against measurement."], "structure": {"cell": {"a": 4.478, "c": 10.116}, "sites": [["Sr", "2g", 0, 0.5, 0.253], ["Pd", "1a", 0, 0, 0], ["Pd", "1b", 0.5, 0.5, 0], ["Pd", "2g", 0, 0.5, 0.6371], ["Au", "1c", 0.5, 0.5, 0.5], ["As", "1d", 0, 0, 0.5], ["As", "2g", 0, 0.5, 0.8775]], "relaxed_in": "r²SCAN", "starting_structure": "a calculated one from the Alexandria database"}, "values": {"unscreened_plasma_energy_of_free_electrons_eV": 4.21, "least_unscreened_plasma_energy_over_polarisations_eV": 3.04, "polarisation_of_plasmon_and_onset": "across c", "lowest_plasmon_eV": 13.09, "interband_onset_eV": null, "reflectance_percent": {"450 nm": 40, "550 nm": 49, "633 nm": 51, "650 nm": 51}, "permittivity_at_633_nm": {"ε1": -3.1, "ε2": 13}, "interband_ε2": {"0.5 eV": 46, "0.75 eV": 33, "1 eV": 24, "1.25 eV": 16, "1.5 eV": 13, "2 eV": 13, "3 eV": 7.2, "5 eV": 6.2}, "plasmonic_quality_−ε1/ε2_at_633_nm": 0.23, "colour_CIELAB": {"L*": 75, "a*": 0, "b*": 10, "C*": 10}, "sunlight_absorbed_by_an_opaque_piece_percent": 45, "daylight_through_a_10_nm_film_percent": 41, "width_of_hyperbolic_range_eV": 0.0, "absorption_of_a_small_sphere_in_water_um2_per_um3": {"400 to 700 nm": 27, "700 to 1350 nm": 8.8}, "mean_interband_ε2_from_800_to_2500_nm": 25}, "ground_state": {"method": "r²SCAN", "program": "dft", "energy_above_hull_meV_per_atom": 68, "magnetic_order": "none"}, "notes_on_the_results": {"notes": ["The free electrons' plasma energy is 4.21 eV (4.7 across c and 3.0 along c). The plasmon is given for light polarised across c, where the crystal conducts best. That polarisation's ε₁ first rises through zero at 2.27 eV, but with an ε₂ of 9.2 that is too damped to count as a plasmon. The lowest zero that is sharp, or has little loss, is the plasmon at 13.09 eV.", "For light polarised across c, the ε₂ of the transitions between bands is already over 1 at 0.3 eV, the lowest energy that is looked at, so no onset is given. A clear window, in which it stays under 1 just above the plasmon, is looked for only where the plasmon lies under 5 eV.", "At 633 nm, by axis, ε is −0.41 + 12i across c and −8.4 + 17i along c. Depending on the polarisation, it reflects 45% across c and 62% along c, a contrast of 17 points.", "Between 0.5 and 5 eV, a small sphere of it in water absorbs with its most prominent peak at 2.76 eV, where its cross-section for each volume is 39 μm² per μm³ and ε is −2.1 + 4.0i for the polarisation that absorbs most. By 5 eV that cross-section has risen further, to 51. The sphere's plasmon needs ε₁ near −3.5 and a small ε₂.", "From 2.27 eV to 2.99 eV, ε₁ is negative for one polarisation and positive for another, and that is the widest of several such stretches. But to count as hyperbolic it has to be larger in size than ε₂ in both, and no such range is 0.05 eV wide. Within that stretch it comes nearest at 2.44 eV, where ε is 1.3 + 9.5i across c and −4.6 + 5.9i along c."]}, "run_times": {"this_property": ["r²SCAN single point with independent-particle optics (10 atoms, 294 k-points, 147-point k-mesh for the optics, 170 bands, k·p interpolation between the k-points): 1.8 min on 4 vCPUs (AMD EPYC)."]}}